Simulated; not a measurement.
{"formula": "NiTiF6", "space_group": "R-3", "property": "orbital make-up of the electronic states", "method": {"name": "r²SCAN+U (U = 2.4 eV on Ni and 1.4 eV on Ti), with Löwdin's projections of the states", "program": "our DFT code", "known_error": "In our tests on eleven compounds of Cr to Ni, VASP's U, which acts on other orbitals than our DFT code's, gave the d states 1 to 9 points more of the valence edge, in one made the lowest empty state another band's, and moved the d states' centre up by up to 0.4 eV and the anion's p down by up to 0.6 in the five where those were compared, while another choice of orbitals often changes a share by 10 to 60% of itself."}, "notes": ["Our DFT code projects the states on free atoms' orbitals, made orthogonal by Löwdin's method, and our own script averages over energy, so counts and shares are approximate.", "A shell's centre is the mean energy of the middle 80% of its filled states, over all its element's atoms, and its marks are the means around their 10% and 90% points. Its count includes its share of the bonds, so a formally empty shell has one too.", "What a shell has below the lowest energy that is counted, as in the 2s bands of N, O and F, is left out, so its count can be short.", "Energies are from the valence-band top, and states are counted down to −12 eV. A shell may have gaps between its marks, so its centre is a mean and needn't be a level. Weight in a distant band can pull a mark far out, and the centre too.", "The U lowers the filled states of the shell that it acts on and raises the empty ones, so these figures depend on its size.", "The shares of the highest filled and the lowest empty state are means over any states that are degenerate with them. Those within 0.3 eV can differ, since a flatter band nearby can outweigh that state.", "The rest of the states lies in shells that aren't named, such as most elements' outer s, or in no orbital, as between the atoms. Most metals' empty p shells aren't projected on, so their neighbours' counts and shares take in part of that weight.", "The remaining notes are on the crystal's structure and ground state.", "In our tests on five chlorides and bromides, the gap in r²SCAN with a U was up to 1.5 eV too narrow. We have tested no fluoride, whose gap may be several eV too narrow.", "r²SCAN+U can choose the wrong magnetic order, or give one to a crystal that really has none."], "values": {"filled_shells": {"Ni 3d": {"electrons_per_atom": 8.1, "centre_eV": -1.37, "lower_mark_eV": -4.5, "upper_mark_eV": -0.1}, "Ti 3d": {"electrons_per_atom": 1.7, "centre_eV": -3.88, "lower_mark_eV": -5.3, "upper_mark_eV": -2.0}, "F 2p": {"electrons_per_atom": 5.6, "centre_eV": -2.82, "lower_mark_eV": -4.7, "upper_mark_eV": -1.3}}, "shares_within_0.3_eV_of_the_valence_band_top_percent": {"Ni 3d": 78, "F 2p": 21, "Ti 3d": 1}, "shares_within_0.3_eV_of_the_conduction_band_bottom_percent": {"Ti 3d": 81, "F 2p": 14, "Ni 3d": 2, "the rest": 3}, "shares_of_the_highest_filled_state_percent": {"Ni 3d": 71, "F 2p": 29}, "shares_of_the_lowest_empty_state_percent": {"Ti 3d": 79, "F 2p": 12, "Ni 3d": 4, "the rest": 5}}, "structure": {"cell": {"a": 5.098, "c": 13.456}, "sites": [["Ni", "3a", 0, 0, 0], ["Ti", "3b", 0, 0, 0.5], ["F", "18f", 0.0115, 0.3948, 0.2472]], "relaxed_in": "r²SCAN+U (U = 2.4 eV on Ni and 1.4 eV on Ti)", "starting_structure": "a calculated one, made by putting other elements into a structure from the Materials Project or the Crystallography Open Database and relaxing it with the learned potential PET-OMat"}, "ground_state": {"method": "r²SCAN+U", "program": "our DFT code", "energy_above_hull_meV_per_atom": 0, "magnetic_order": "antiferromagnetic"}, "run_times": {"this_property": ["Our DFT code, r²SCAN+U single point with density of states (16 atoms, 108 k-points, 1,183-point k-mesh for the density of states, spin-polarised): 93 s on 16 vCPUs (AMD EPYC)."]}}